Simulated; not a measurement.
{"formula": "Ta4Nb2Mo", "space_group": "P-1", "property": "relaxed structure and formation energy", "method": {"name": "r²SCAN", "program": "dft", "known_error": "On alloys and other crystals with few anions or none in our tests, it missed measured formation enthalpies by 0.05 eV per atom and volumes by 1.5% on average. Its competing phases and elements may have used any of our builds. Put on one zero, their energies agreed within 0.13 meV per atom in nine of ten, but about one magnetic run in fifty ended in another state."}, "notes": ["A learned potential took the relaxation's first steps, and DFT finished it. No distortion of lower symmetry was looked for, except any that an order of spins or orbitals brings, so the crystal may be unstable against one.", "The values with spin–orbit coupling rest on a further run, with no atom moved. All the others leave it out.", "The hull is built from a list of measured and predicted phases of these elements, in the same method. Most of those were relaxed by a learned potential and then loosely by DFT, which in a few left the potential's cell as it was.", "In our tests the cohesive energies of 22 transition metals missed by 0.4 eV per atom on average, and a compound carries its elements' errors in proportion.", "The states at the Fermi level are averaged over about 0.1 eV.", "A label such as Ta1 counts that element's sites, in the structure's order.", "The formation energy is relative to bcc Ta, bcc Nb and bcc Mo.", "Our list of phases has no other structure of this formula, so none was compared."], "structure": {"cell": {"a": 2.868, "b": 7.072, "c": 7.144, "alpha": 118.25, "beta": 97.38, "gamma": 97.5}, "sites": [["Ta", "2i", 0.1304, 0.5778, 0.8612], ["Ta", "2i", 0.2809, 0.1403, 0.7169], ["Nb", "2i", 0.4479, 0.7141, 0.5732], ["Mo", "1a", 0, 0, 0]], "relaxed_in": "r²SCAN", "before_relaxation": {"source": "a calculated one from the Alexandria database", "space_group": "P-1", "cell": {"a": 2.868, "b": 7.108, "c": 7.166, "alpha": 117.97, "beta": 96.99, "gamma": 97.81}, "sites": [["Ta", "2i", 0.1306, 0.5771, 0.8606], ["Ta", "2i", 0.2814, 0.1408, 0.717], ["Nb", "2i", 0.4463, 0.7147, 0.5733], ["Mo", "1a", 0, 0, 0]]}}, "values": {"formation_energy_eV_per_atom": -0.035, "energy_above_hull_meV_per_atom": 38, "cohesive_energy_eV_per_atom": 7.22, "band_gap_eV": 0.0, "states_at_fermi_level_per_eV_per_atom": 1.09, "unenhanced_sommerfeld_coefficient_mJ_per_K2_per_mol_of_atoms": 2.57, "density_g_per_cm3": 13.52, "volume_Å3_per_atom": 17.64, "magnetic_order": "none", "formation_energy_with_spin_orbit_eV_per_atom": -0.038, "band_gap_with_spin_orbit_eV": 0.0, "states_at_fermi_level_with_spin_orbit_per_eV_per_atom": 1.11, "dimensions_of_bonding": 3, "is_polar": false, "nearest_neighbours_Å": {"Ta–Mo": 2.76, "Nb–Nb": 2.77}, "neighbours": {"Ta1": "2 Mo at 2.76 and 3.28 Å, 8 Ta at 2.82 to 3.35 Å and 4 Nb at 2.85 to 3.30 Å", "Ta2": "2 Mo at 2.80 and 3.27 Å, 4 Nb (2 at 2.82 to 2.86 and 2 at 3.23 to 3.35 Å) and 8 Ta at 2.83 to 3.31 Å", "Nb": "4 Nb (1 at 2.77, 2 at 2.87 and 1 at 3.34 Å), 8 Ta at 2.82 to 3.35 Å and 2 Mo at 2.82 and 3.30 Å", "Mo": "8 Ta (4 at 2.76 to 2.80 and 4 at 3.27 to 3.28 Å), 4 Nb (2 at 2.82 and 2 at 3.30 Å) and 2 Mo at 2.87 Å"}, "lowest_mixture_of_other_formulas": [{"formula": "Ta5Mo2", "space_group": "C2/m", "share_of_atoms": 0.5, "formation_energy_eV_per_atom": -0.141, "structure_is_from": "Alexandria"}, {"formula": "Ta2Nb3", "space_group": "C2/m", "share_of_atoms": 0.476, "formation_energy_eV_per_atom": -0.005, "structure_is_by_analogy": true}, {"formula": "Ta", "space_group": "P-42_1m", "share_of_atoms": 0.024, "formation_energy_eV_per_atom": -0.01, "lies_below_the_elements_reference": true, "structure_is_from": "the Materials Project"}], "energy_above_that_mixture_meV_per_atom": 38}, "notes_on_the_results": {"notes": ["No lower state came from starting with parallel or opposed spins."]}, "run_times": {"relaxation_and_ground_state": ["The learned potential PET-MAD, first guess at the structure, which DFT may not use (7 atoms): 14 s on 4 vCPUs (Intel Xeon).", "r²SCAN single point, 4 runs (7 atoms): from 18 s (300 k-points, light settings) to 21 s (72 k-points, spin-polarised) on 4 vCPUs (Intel Xeon), summing to 79 s.", "r²SCAN single point, 17 runs: from 7 s (7 atoms, 300 k-points, spin-polarised, light settings) to 31 s (14 atoms, 150 k-points, spin-polarised, light settings) on 16 vCPUs, summing to 4.1 min.", "r²SCAN relaxation, 2 runs (7 atoms): 16 s (350 k-points, 7 steps) and 24 s (833 k-points, 5 steps) on 16 vCPUs (Intel Xeon).", "r²SCAN single point with band energies (7 atoms, 420 k-points, bands at 988 k-points): 16 s on 16 vCPUs (Intel Xeon).", "r²SCAN single point with density of states (7 atoms, 160 k-points, 1,280-point k-mesh for the density of states): 12 s on 16 vCPUs (Intel Xeon).", "r²SCAN+SOC single point with density of states (7 atoms, 160 k-points, 1,280-point k-mesh for the density of states): 25 s on 16 vCPUs (AMD EPYC).", "Together these used 97 vCPU-minutes."]}}